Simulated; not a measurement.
{"series": "Core levels of the products of the adsorption of O2 on bare silicides and aluminides", "what_changes": "the compound", "about": "These values are gathered from the members' own records, and the series may have further members that aren't given here. A pair of members is compared in the methods that have both. The methods disagree on it if two put it in opposite orders, each by more than any stated margin, and it's otherwise too close to tell if one is within that margin. Signs are counted likewise. A percentage is null where the mean size is within the margin. Agreement between methods doesn't show that they're right.", "quantities": [{"quantity": "O 1s binding energy from the Fermi level, in eV", "methods_and_checks": ["Plane-wave PAW DFT in VASP 6.6.1, as the difference of total energies with and without a core hole, corrected on a surface for the hole's periodic images. Each functional takes the same structure, which r²SCAN+rVV10 in our DFT code relaxed, mostly from a learned potential's proposal. Each element's binding energies are tied to one measured line, so the functionals' agreement on their size shows little, and it's their changes between members that test them. The runs have a frozen core, and on our test molecules r²SCAN's 2p shifts of Al, Si, P and S were on average 6 to 7% larger than all-electron PySCF's, by up to 0.6 eV, and some metals' were off by as large a share or more. A small shift whose initial- and final-state parts nearly cancel can be off by a larger one. A member with unlike atoms of an element gives the sort that its note names. Unless the quantity names an element, that atom can be of another element from one member to the next, as the one that binds comes first. Outside metals each face has its own zero, its vacuum level, so a change of binding energy between faces includes that of their potentials, and spectra wouldn't show it as it stands. Members can differ in their site and coverage, and their own records have the known errors."], "members": [{"member": "bare C54-TiSi₂(001)", "note": "1s of O, bonded to 2 Si and Ti of the surface; its sort is unchecked against measurements", "r²SCAN": 531.43, "RPBE": 531.34, "PBEsol": 531.54}, {"member": "bare CoSi₂(111), ending in a Si–Co–Si trilayer", "note": "1s of O, bonded to 2 Si of the surface; its sort is unchecked against measurements", "r²SCAN": 530.17, "RPBE": 530.18, "PBEsol": 530.4}, {"member": "bare NiSi(010), in the setting Pnma, whose b is the shortest axis", "note": "1s of O, bonded to 2 Si of the surface; its sort is unchecked against measurements", "r²SCAN": 530.4, "RPBE": 530.39, "PBEsol": 530.55}, {"member": "bare NiAl(110)", "note": "1s of O, bonded to 2 Al and Ni of the surface; its sort is unchecked against measurements", "r²SCAN": 529.71, "RPBE": 529.75, "PBEsol": 529.93}, {"member": "bare RuAl(110)", "note": "1s of O, bonded to 2 Al and 2 Ru of the surface; its sort is unchecked against measurements", "r²SCAN": 529.71, "RPBE": 529.75, "PBEsol": 529.95}], "agreement": {"margin": 0.1, "all methods": {"on_each_member's_sign": {"agree": 5, "disagree": 0}, "on_each_pair's_order": {"agree": 9, "disagree": 0, "too_close_to_tell": 1}}, "RPBE against r²SCAN": {"on_each_member's_sign": {"agree": 5, "disagree": 0}, "on_each_pair's_order": {"agree": 9, "disagree": 0, "too_close_to_tell": 1}, "mean_difference": -0.002, "mean_absolute_difference_as_percent_of_the_mean_size": 0.0, "mean_absolute_difference_in_changes_between_members_as_percent_of_their_mean_size": 7.5}, "PBEsol against r²SCAN": {"on_each_member's_sign": {"agree": 5, "disagree": 0}, "on_each_pair's_order": {"agree": 9, "disagree": 0, "too_close_to_tell": 1}, "mean_difference": 0.19, "mean_absolute_difference_as_percent_of_the_mean_size": 0.0, "mean_absolute_difference_in_changes_between_members_as_percent_of_their_mean_size": 8.2}}}, {"quantity": "shift from the substrate's own line, of a surface atom that the species has changed, in eV", "methods_and_checks": ["Plane-wave PAW DFT in VASP 6.6.1, as the difference of total energies with and without a core hole, corrected on a surface for the hole's periodic images. Each functional takes the same structure, which r²SCAN+rVV10 in our DFT code relaxed, mostly from a learned potential's proposal. Each element's binding energies are tied to one measured line, so the functionals' agreement on their size shows little, and it's their changes between members that test them. The runs have a frozen core, and on our test molecules r²SCAN's 2p shifts of Al, Si, P and S were on average 6 to 7% larger than all-electron PySCF's, by up to 0.6 eV, and some metals' were off by as large a share or more. A small shift whose initial- and final-state parts nearly cancel can be off by a larger one. A member with unlike atoms of an element gives the sort that its note names. Unless the quantity names an element, that atom can be of another element from one member to the next, as the one that binds comes first. Outside metals each face has its own zero, its vacuum level, so a change of binding energy between faces includes that of their potentials, and spectra wouldn't show it as it stands. Members can differ in their site and coverage, and their own records have the known errors."], "members": [{"member": "bare C54-TiSi₂(001)", "note": "2p3/2 of surface Si bonded to Si and Ti, and to 2 O of the species; its sort is unchecked against measurements", "r²SCAN": 1.44, "RPBE": 1.35, "PBEsol": 1.35}, {"member": "bare CoSi₂(111), ending in a Si–Co–Si trilayer", "note": "2p3/2 of surface Si bonded to 2 Co and Si, and to O of the species; its sort is unchecked against measurements", "r²SCAN": -0.16, "RPBE": -0.19, "PBEsol": -0.13}, {"member": "bare NiSi(010), in the setting Pnma, whose b is the shortest axis", "note": "2p3/2 of surface Si bonded to 4 Ni, and to O of the species; its sort is unchecked against measurements", "r²SCAN": 0.2, "RPBE": 0.16, "PBEsol": 0.19}, {"member": "bare NiAl(110)", "note": "2p3/2 of surface Ni bonded to 6 Al and 4 Ni, and to O of the species; its sort is unchecked against measurements", "r²SCAN": -0.38, "RPBE": -0.38, "PBEsol": -0.38}, {"member": "bare RuAl(110)", "note": "2p3/2 of surface Al bonded to 6 Ru, and to 2 O of the species; its sort is unchecked against measurements", "r²SCAN": 0.85, "RPBE": 0.8, "PBEsol": 0.77}], "agreement": {"margin": 0.1, "all methods": {"on_each_member's_sign": {"agree": 5, "disagree": 0}, "on_each_pair's_order": {"agree": 10, "disagree": 0}}, "RPBE against r²SCAN": {"on_each_member's_sign": {"agree": 5, "disagree": 0}, "on_each_pair's_order": {"agree": 10, "disagree": 0}, "mean_difference": -0.042, "mean_absolute_difference_as_percent_of_the_mean_size": 6.9, "mean_absolute_difference_in_changes_between_members_as_percent_of_their_mean_size": 4.3}, "PBEsol against r²SCAN": {"on_each_member's_sign": {"agree": 5, "disagree": 0}, "on_each_pair's_order": {"agree": 10, "disagree": 0}, "mean_difference": -0.03, "mean_absolute_difference_as_percent_of_the_mean_size": 6.9, "mean_absolute_difference_in_changes_between_members_as_percent_of_their_mean_size": 6.9}}}]}